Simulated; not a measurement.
{"formula": "HfTiCoCu", "space_group": "F-43m", "property": "optical response and colour of a metal", "method": {"name": "r²SCAN", "program": "dft", "known_error": "In our tests on 21 metals, its reflectance near 633 nm missed the measured one by 4 percentage points in the median, but by 19 to 28 in copper, TiN and AuAl₂, and in an earlier test by 38 in VN."}, "notes": ["The spectrum is that of independent particles, without local fields or spin–orbit coupling. The free electrons' damping isn't calculated, but taken as 0.1 eV. The transitions between bands are smeared by 0.1 eV, and their lifetimes, which would smooth peaks and dips, are left out.", "A reflectance is a flat surface's at normal incidence, and the colour is that of its mirror reflection in daylight. They and ε are means over polarisations. The film is free-standing and has that mean ε, and the sunlight is AM1.5G. The sphere is far smaller than the wavelength, and a value for a range is a mean over photon energy. The dip is the lowest clear local minimum from 390 to 750 nm, and its place is only rough.", "r²SCAN puts the filled d bands of Cu too high, so any transitions from them begin too low, in a true metal by some tenths of an eV. These are the figures of the magnetic order that is given, and can change much with that order. The plasma energy and colour can be far off if the moments are false.", "The lowest plasmon is taken as the first energy at which ε₁ rises through zero with an ε₂ under 2, or under 5 if that zero is sharp. The strongest peak of energy loss can lie far higher. Over 8 eV ε₁ often grazes zero, so the plasmon can be many eV wide, and another zero could have counted. Its energy hasn't been tested against measurement.", "The remaining notes are on the crystal's structure and ground state.", "r²SCAN puts the magnetic metals Cr, Fe and Co too low in energy beside many of their compounds, so one that has been made can seem unstable, most of all where that element is among its competing phases.", "r²SCAN can give a metal moments that are too large, or that the real one lacks, and can choose the wrong order."], "values": {"unscreened_plasma_energy_of_free_electrons_eV": 4.02, "lowest_plasmon_eV": 14.69, "interband_onset_eV": null, "reflectance_percent": {"450 nm": 35, "550 nm": 43, "633 nm": 47, "650 nm": 47}, "permittivity_at_633_nm": {"ε1": 0.05, "ε2": 13}, "dip_in_reflectance": {"wavelength_nm": 460, "reflectance_percent": 35}, "interband_ε2": {"0.5 eV": 59, "0.75 eV": 56, "1 eV": 33, "1.25 eV": 28, "1.5 eV": 18, "2 eV": 13, "3 eV": 12, "5 eV": 12}, "colour_CIELAB": {"L*": 72, "a*": 1, "b*": 9, "C*": 9}, "sunlight_absorbed_by_an_opaque_piece_percent": 45, "daylight_through_a_10_nm_film_percent": 36, "absorption_of_a_small_sphere_in_water_um2_per_um3": {"400 to 700 nm": 17, "700 to 1350 nm": 6.7}, "mean_interband_ε2_from_800_to_2500_nm": 39}, "structure": {"cell": {"a": 6.241}, "sites": [["Hf", "4a", 0, 0, 0], ["Ti", "4b", 0.5, 0.5, 0.5], ["Co", "4c", 0.25, 0.25, 0.25], ["Cu", "4d", 0.75, 0.75, 0.75]], "relaxed_in": "r²SCAN", "starting_structure": "a calculated one from the Alexandria database"}, "ground_state": {"method": "r²SCAN", "program": "dft", "energy_above_hull_meV_per_atom": 78, "magnetic_order": "ferrimagnetic"}, "notes_on_the_results": {"notes": ["The mean ε₁ first rises through zero at 1.93 eV, but with an ε₂ of 13 that is too damped to count as a plasmon. The lowest zero that is sharp, or has little loss, is the plasmon at 14.69 eV.", "Up to 8 eV, the mean ε₂ of the transitions between bands has local peaks of 60 at 0.6 eV and 16 at 3.3 eV. It is already over 1 at 0.3 eV, the lowest energy that is looked at, so no onset is given. A clear window, in which it stays under 1 just above the plasmon, is looked for only where the plasmon lies under 5 eV.", "Between 0.5 and 5 eV, a small sphere of it in water absorbs with its most prominent peak at 2.56 eV, where its cross-section for each volume is 20 μm² per μm³ and ε is 2.7 + 9.7i. By 5 eV that cross-section has risen further, to 45. The sphere's plasmon needs ε₁ near −3.5 and a small ε₂."]}, "run_times": {"this_property": ["r²SCAN single point with independent-particle optics (4 atoms, 15×15×15 k-mesh, 73 bands, k·p interpolation between the k-points, spin-polarised): 2.2 min on 4 vCPUs (Intel Xeon)."]}}